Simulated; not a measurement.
{"formula": "KLi3Ni4F12", "space_group": "Im-3", "property": "magnetic ground state among collinear orders", "method": {"name": "r²SCAN+U (U = 2.4 eV on Ni)", "program": "dft", "known_error": "On oxides and halides with a U in our tests, it told rightly whether a magnet has a net moment or is an antiferromagnet in 158 of 184, missed measured ordered moments by 0.3 μB on average, and gave an order to 10 of 11 that really have none. Its competing phases and elements may have used any of our builds. Put on one zero, their energies agreed within 0.13 meV per atom in nine of ten, but about one magnetic run in fifty ended in another state."}, "notes": ["The moments are spins alone, and a site's is that within a sphere whose radius is about 0.4 of its atom's shortest bond.", "In our tests on five chlorides and bromides, the gap in r²SCAN with a U was up to 1.5 eV too narrow. We have tested no fluoride, whose gap may be several eV too narrow."], "caution": "Some of these results are doubtful; see the notes after them.", "structure": {"cell": {"a": 7.539}, "sites": [["K", "2a", 0, 0, 0], ["Li", "6b", 0, 0.5, 0.5], ["Ni", "8c", 0.25, 0.25, 0.25], ["F", "24g", 0, 0.1805, 0.3125]], "relaxed_in": "r²SCAN+U (U = 2.4 eV on Ni)", "starting_structure": "a calculated one from the Alexandria database"}, "values": {"magnetic_order": "antiferromagnetic", "kind_of_order_is_decided_in_this_method": true, "net_moment_μB_per_formula_unit": 0.0, "site_moments_μB": {"Ni": [1.75, -1.75]}, "list_of_orders": [{"order": "the ground state's order (spins opposed in all of the Ni–Ni pairs at 3.77 Å)", "energy_meV_per_magnetic_atom": -30}, {"order": "spins opposed in 2/3 of the Ni–Ni pairs at 3.77 Å", "energy_meV_per_magnetic_atom": -20}, {"order": "spins opposed in half of the Ni–Ni pairs at 3.77 Å", "energy_meV_per_magnetic_atom": -15.1}, {"order": "spins opposed in 1/3 of the Ni–Ni pairs at 3.77 Å", "energy_meV_per_magnetic_atom": -10.1}, {"order": "parallel spins", "energy_meV_per_magnetic_atom": 0}]}, "ground_state": {"method": "r²SCAN+U", "program": "dft", "energy_above_hull_meV_per_atom": 26}, "notes_on_the_results": {"notes": ["By their coarse meshes of k-points, the list's energies can be several meV off.", "Spins are opposed in all of the Ni–Ni pairs at 3.77 Å and in none at 5.33 Å. The spins form alternating (111) layers, 2.2 Å apart.", "This is the lowest state found from six collinear starts. The list's distances and energies, per Ni, are from rougher runs with fewer k-points, on the structure relaxed from parallel spins. With the full k-points, and relaxed only where that promised a gain, this state lies 30 meV per Ni below parallel spins. Relaxing this order promised next to no gain, so its structure is the one to which the parallel start relaxed. The list leaves out the state without moments, which lies at +2539."]}}